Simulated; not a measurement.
{"formula": "CrZrF6", "space_group": "I4/mmm", "property": "refractive index and optical absorption", "method": {"name": "r²SCAN+U by independent particles, moved to HSE06's gap, without excitons, local fields, phonons or spin–orbit coupling", "program": "dft", "known_error": "We have no test on magnets, and in our tests on 54 other crystals with direct gaps over 1.2 eV, it missed the refractive index measured below the gap by 3% on average."}, "notes": ["In a magnet one shift for all transitions is crude, and those within an ion's own shell, which colour many such crystals, are missing.", "The onsets share the error of HSE06's gap. In our tests on 44 magnetic insulators of 3d metals, HSE06 missed the measured gap, mostly an edge of absorption, by 0.7 eV on average, and was usually too wide.", "The remaining notes are on the crystal's structure and ground state.", "In our tests on five chlorides and bromides, the gap in r²SCAN with a U was up to 1.5 eV too narrow. We have tested no fluoride, whose gap may be several eV too narrow.", "r²SCAN+U can choose the wrong magnetic order, or give one to a crystal that really has none.", "With a U, an order of the d orbitals can distort a crystal far more than it really does."], "caution": "Some of these results are doubtful; see the notes after them.", "values": {"refractive_index_at_long_wavelengths": 1.44, "electronic_permittivity": 2.07, "refractive_index_at_589_nm": 1.45, "refractive_index_at_589_nm_by_polarisation": {"across c": 1.44, "along c": 1.46}, "birefringence_at_long_wavelengths": 0.016, "birefringence_at_589_nm": 0.017, "abbe_number": 52, "onset_of_direct_absorption_at_1_per_μm_eV": 5.62, "onset_above_band_gap_eV": 1.81, "onset_of_direct_absorption_at_10_per_μm_eV": 5.65, "direct_absorption_at_589_nm_per_μm": 0, "efficiency_of_an_ideal_solar_cell_0.5_μm_thick_by_direct_absorption_percent": 0.0}, "structure": {"cell": {"a": 5.701, "c": 8.592}, "sites": [["Cr", "2a", 0, 0, 0], ["Zr", "2b", 0, 0, 0.5], ["F", "4e", 0, 0, 0.2689], ["F", "8h", 0.2484, 0.2484, 0]], "relaxed_in": "r²SCAN+U (U = 1 eV on Cr)", "starting_structure": "a calculated one from the Materials Project"}, "ground_state": {"method": "r²SCAN+U", "program": "dft", "energy_above_hull_meV_per_atom": 37, "magnetic_order": "antiferromagnetic"}, "notes_on_the_results": {"notes": ["Every transition is moved up by 1.81 eV, which makes the least direct gap 3.81 eV, as in HSE06. That is also its band gap.", "The transition across r²SCAN+U's least direct gap is forbidden or nearly so: its Kane energy 2|p|²/m is under 0.01 eV. No transition at that point up to 3.0 eV higher has a mean Kane energy of 1 eV.", "Direct absorption that is under 1 per μm, but can still matter in a thick piece, begins at the least direct gap of 3.81 eV.", "Some polarisation reaches 1 per μm at 3.96 eV, but from 4.05 to 5.61 eV none does, and only at 5.62 eV do they all. By axis, it is first reached at 5.62 eV across c and 3.97 eV along c.", "Up to 11 eV, the mean ε₂, smoothed, has 5 peaks, of which the lowest in energy and the most prominent are 1.4 at 5.7 eV, 0.42 at 8.5 eV, 4.2 at 10.0 eV and 3.0 at 10.8 eV.", "The order of its spins splits polarisations that the given structure makes alike, so the spread of the onsets is unsure, and the birefringence may owe something to that order.", "A weaker band lies below the main absorption, and the onset at 1 per μm may be either's.", "The remaining notes are on the crystal's structure and ground state.", "The crystal's relaxation began in space group Fm-3m with 8 atoms in the primitive cell, and didn't keep that symmetry.", "The lowest calculated mixture of competing phases rests on the fitted energy of Cr, with which that metal's compounds are usually off by 0.1 eV for each of its atoms, and seldom by over 0.3. Alloys and other metal-rich compounds of Cr are left out in r²SCAN+U, and one of them might lower the mixture."]}, "run_times": {"this_property": ["HSE06 single point with band energies (16 atoms, 24 k-points, bands at 1 k-point, spin-polarised): 71 s on 16 vCPUs (AMD EPYC).", "r²SCAN+U single point with independent-particle optics, 2 runs (16 atoms, 256 k-points, spin-polarised): 70 s (1 k-point for the optics, 45 empty bands) and 42 min (76 empty bands) on 16 vCPUs.", "Together these used 12 vCPU-hours."]}}